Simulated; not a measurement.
{"formula": "Tl4Ta2S11", "space_group": "P-1", "property": "relaxed structure and ground state", "method": {"name": "AM05", "program": "VASP 6.6.1", "in_general": "The crystal is relaxed with density functional theory in VASP, a plane-wave PAW code, using AM05, a GGA functional, with spin. DFT starts from a learned potential's guess (PET-MAD or PET-OMat) where that lies near the starting structure, and from the starting structure too where the guess goes far. A few collinear magnetic orders are tried wherever a moment survives, and the relaxation keeps the starting symmetry unless such an order lowers it. All this is at 0 K, for perfectly ordered crystals, without zero-point energy, spin–orbit coupling, a Hubbard U or long-range dispersion forces. VASP gives the energies, forces and stresses, and our own optimiser moves the atoms and the cell, with the stress corrected for the finite cutoff.", "caveats": ["Spin–orbit coupling, which is left out, may narrow this gap. In our tests on 202 insulators with thallium, pooled over methods from PBE and r²SCAN to hybrids and G₀W₀, it took 0.15 eV off the gap in the median, and up to 1.0."]}, "structure": {"cell": {"a": 8.064, "b": 9.065, "c": 13.226, "alpha": 72.58, "beta": 89.31, "gamma": 84.87}, "sites": [["Tl", "2i", 0.004, 0.2572, 0.3918], ["Tl", "2i", 0.2709, 0.5778, 0.9146], ["Tl", "2i", 0.2902, 0.0309, 0.9264], ["Tl", "2i", 0.457, 0.2448, 0.5223], ["Ta", "2i", 0.1663, 0.8864, 0.3086], ["Ta", "2i", 0.3741, 0.6414, 0.1941], ["S", "2i", 0.0157, 0.3169, 0.6197], ["S", "2i", 0.083, 0.9329, 0.7537], ["S", "2i", 0.1087, 0.5776, 0.1457], ["S", "2i", 0.1134, 0.8131, 0.1279], ["S", "2i", 0.1373, 0.1291, 0.1677], ["S", "2i", 0.2267, 0.9544, 0.4573], ["S", "2i", 0.2335, 0.6023, 0.3855], ["S", "2i", 0.4002, 0.5061, 0.6874], ["S", "2i", 0.4515, 0.3632, 0.251], ["S", "2i", 0.4557, 0.8658, 0.2473], ["S", "2i", 0.4944, 0.288, 0.9671]], "relaxed_in": "AM05", "starting_structure": "a measured one from the Crystallography Open Database", "before_relaxation": {"space_group": "P-1", "cell": {"a": 7.837, "b": 8.902, "c": 13.176, "alpha": 72.69, "beta": 88.74, "gamma": 85.67}, "sites": [["Tl", "2i", 0.0016, 0.2809, 0.382], ["Tl", "2i", 0.249, 0.5836, 0.9148], ["Tl", "2i", 0.2805, 0.0342, 0.9317], ["Tl", "2i", 0.4362, 0.2377, 0.5264], ["Ta", "2i", 0.1626, 0.8912, 0.3095], ["Ta", "2i", 0.3792, 0.6347, 0.1955], ["S", "2i", 0.027, 0.3195, 0.6167], ["S", "2i", 0.0966, 0.9327, 0.7501], ["S", "2i", 0.104, 0.5601, 0.1519], ["S", "2i", 0.107, 0.8018, 0.13], ["S", "2i", 0.1286, 0.1423, 0.1677], ["S", "2i", 0.2274, 0.9607, 0.4554], ["S", "2i", 0.2299, 0.5995, 0.3903], ["S", "2i", 0.3858, 0.5087, 0.6865], ["S", "2i", 0.4588, 0.3504, 0.2578], ["S", "2i", 0.4595, 0.8722, 0.243], ["S", "2i", 0.4888, 0.2976, 0.967]]}}, "values": {"volume_Å3_per_atom": 27.02, "density_g_per_cm3": 5.54, "band_gap_eV": 1.44, "least_direct_gap_eV": 1.47, "magnetic_order": "none"}, "measured": ["Measured at an unlisted temperature: a = 7.837 Å, b = 8.902 Å, c = 13.176 Å, α = 72.69°, β = 88.74° and γ = 85.67° (Teske and Bensch, Zeitschrift für anorganische und allgemeine Chemie 627, 385, 2001; COD 1535383). The relaxed volume is 5.0% larger. In the measured cell, the relaxed fractional coordinates put every atom within 0.22 Å of its measured place. One Tl atom's nearest Ta in the measured crystal lies at 3.76 Å, and in the relaxed one those two lie 3.68 Å apart. Either the calculation or the measurement may be at fault, since published coordinates are often much less sure than the cell."], "notes_on_the_results": {"notes": ["Relaxed Tl₄Ta₂S₁₁: space group P-1, 34 atoms in the primitive cell, 27.02 Å³ per atom, 5.54 g/cm³", "Neighbours: Tl1 has 9 S (4 at 3.04 to 3.22 and 5 at 3.61 to 3.81 Å) [1 more S at 3.95 Å]. Tl2 and Tl3 have 6 S at 2.95 to 3.51 Å [1 more S at 3.67 to 3.73 Å]. Tl4 has 6 S at 2.96 to 3.54 Å [2 more S at 3.66 to 3.67 Å]. Ta1 and Ta2 have 7 S at 2.30 to 2.71 Å [distorted TaS₇ pentagonal bipyramid]. S1 and S3 have 1 S at 2.07 to 2.08 Å, 1 Ta at 2.41 to 2.42 Å (S–S–Ta 67°) and 1 Tl at 3.22 to 3.31 Å. S2 has 1 S at 2.08 Å, 1 Ta at 2.46 Å (S–S–Ta 64°) and 3 Tl (1 at 3.07, 1 at 3.22 and 1 at 3.51 Å). S4 and S7 have 1 S at 2.07 to 2.08 Å, 2 Ta at 2.48 to 2.71 Å and 2 Tl at 3.21 to 3.54 Å. S5 has 1 S at 2.08 Å, 1 Ta at 2.41 Å (S–S–Ta 66°) and 1 Tl at 3.61 Å. S6 has 1 Ta at 2.30 Å and 3 Tl (1 at 2.96, 1 at 3.04 and 1 at 3.06 Å). S8 and S9 have 1 S at 2.09 Å, 1 Ta at 2.43 to 2.44 Å (S–S–Ta 64 to 65°) and 2 Tl at 3.08 to 3.42 Å. S10 has 2 Ta at 2.47 and 2.49 Å (86° apart) and 2 Tl at 2.98 and 3.05 Å. S11 has 1 Ta at 2.31 Å and 4 Tl at 2.95 to 3.18 Å. The shortest Ta–Ta distance is 3.36 Å, Tl–Ta 3.68 Å and Tl–Tl 3.84 Å.", "Elemental S couldn't be calculated in AM05, so there is no formation energy.", "Magnetism: no moments survive from a start with parallel spins.", "Band gap (AM05): 1.44 eV, indirect, from a point near k = (−0.14, 0.24, 0.08) to a point near k = (−0.24, 0.42, 0.52). At their nearest, the two edges' k-points lie 0.24 Å⁻¹ apart. The least direct gap is 1.47 eV, at a point near k = (−0.24, 0.39, 0.59). Spin–orbit coupling, which is left out, may narrow this gap. In our tests on 202 insulators with thallium, pooled over methods from PBE and r²SCAN to hybrids and G₀W₀, it took 0.15 eV off the gap in the median, and up to 1.0. Here k is in the reciprocal axes of the conventional cell."]}, "run_times": {"this_calculation": ["The learned potential PET-MAD, first guess at the structure, which DFT may not use (34 atoms): 15 s on 4 vCPUs (Intel Xeon).", "VASP, AM05 single point (34 atoms, 8 k-points, spin-polarised, light settings): 3.9 min on 32 vCPUs (Intel Xeon).", "The learned potential PET-OMat, finite-difference Hessian to precondition DFT's relaxation, 2 runs (34 atoms): 12 to 16 s each on 4 vCPUs (Intel Xeon).", "VASP, AM05 relaxation, 2 runs (34 atoms): 20 min (24 k-points, 3 steps) and 24 min (8 k-points, 6 steps) on 32 vCPUs (Intel Xeon).", "VASP, AM05 single point with band energies (34 atoms, 18 k-points, bands at 175 k-points): 34 min on 32 vCPUs (Intel Xeon).", "Together these used 43 vCPU-hours."]}}